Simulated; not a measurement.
{"formula": "K2Np2PuSe6", "space_group": "C2/m", "property": "Bader charges", "method": {"name": "r²SCAN+rVV10, with Bader's analysis of the density", "program": "our DFT code", "known_error": "In our tests on over 100 crystals, our DFT code's and VASP's mean charges of an element differed by 0.01 e in the median, and by about 0.3 e at most, in perchlorates, where our DFT code's match a calculation with all the electrons."}, "notes": ["A Bader charge is not an oxidation state: in a salt it's usually smaller, and in an alloy it also counts how the atoms share the space.", "Our own script averages the atoms' charges, and gives any maximum of the density on a bond between two like atoms of a non-metal or metalloid to those atoms.", "Electrons between the atoms, as in an electride, count as an atom's unless the density has a maximum there.", "The values leave out spin–orbit coupling.", "The remaining notes are on the crystal's structure and ground state.", "A partly filled 5f shell has several states in r²SCAN, and a calculation can end in one that is up to 0.1 eV per atom above the lowest, with another gap and another ranking of the magnetic orders.", "The ground state's moments on neptunium and plutonium are the spins alone, without the orbital moments that spin–orbit coupling brings. The real moments on neptunium and plutonium, and their order, may be quite different, or they may vanish.", "r²SCAN puts the filled 5f levels of neptunium and plutonium too high and the empty ones too low, which can close a gap, and then makes its magnetic order unreliable.", "r²SCAN+rVV10 can give a metal moments that are too large, or that the real one lacks, and can choose the wrong order."], "caution": "The crystal's structure or ground state is in some doubt; see the notes after the results.", "structure": {"cell": {"a": 7.316, "b": 12.619, "c": 8.005, "beta": 107.51}, "sites": [["K", "4g", 0, 0.1676, 0], ["Np", "4h", 0, 0.3338, 0.5], ["Pu", "2c", 0, 0, 0.5], ["Se", "4i", 0.2622, 0, 0.2941], ["Se", "8j", 0.2347, 0.1653, 0.7055]], "relaxed_in": "r²SCAN+rVV10", "starting_structure": "a calculated one from the Alexandria database"}, "values": {"mean_charges_e": {"K": 0.81, "Np": 1.84, "Pu": 1.77, "Se": -1.18}, "mean_basin_volumes_Å3": {"K": 22.3, "Np": 21.6, "Pu": 20.9, "Se": 39.2}}, "ground_state": {"method": "r²SCAN+rVV10", "program": "our DFT code", "energy_above_hull_meV_per_atom": 17, "magnetic_order": "ferromagnetic"}, "notes_on_the_results": {"notes": ["The basins leave out 2% of the cell, where the density is under 0.001 electrons per bohr³.", "The remaining notes are on the crystal's structure and ground state.", "The gap depends on the magnetic order: on the k-points of the final runs in r²SCAN+rVV10, an order with opposed spins at +19.9 meV per Np or Pu atom has a gap of about 0.6 eV, where the given order has none."]}, "run_times": {"this_property": ["Our DFT code, r²SCAN+rVV10 single point with Bader charges (11 atoms, 294 k-points, spin-polarised): 18 min on 16 vCPUs (Intel Xeon)."]}}